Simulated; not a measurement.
{"formula": "KBrF4", "space_group": "I4/mcm", "property": "large polarons", "method": {"name": "r²SCAN, by Fröhlich's model and Feynman's solution of it, from the band masses, the Born charges and the vibrations at Γ", "program": "dft", "known_error": "In our tests on six simple semiconductors and halides, the electrons' coupling lay within 20% of the value that follows from measurements in five (listed by Devreese, arXiv:cond-mat/0004497) and was half of it in CuCl (whose measured phonon we took from memory), and holes, edges of d or f bands and compounds of Pb, Bi or Po weren't tested."}, "notes": ["Spin–orbit coupling is left out. Where an edge is made of the levels of Br, other than s levels, it can change that carrier's mass severalfold, and the other values change with the mass.", "Masses are in electron masses, at the polar phonons' energy from each band edge, and α is the Fröhlich coupling. The model leaves out short-range forces, which can trap a carrier whatever its α.", "Here k is in the reciprocal vectors of the cell that is given.", "The remaining notes are on the crystal's structure and ground state.", "The gap of a halide in r²SCAN is typically 25 to 35% too narrow, by our tests."], "caution": "Some of these results are doubtful; see the notes after them.", "structure": {"cell": {"a": 6.17, "c": 11.058}, "sites": [["K", "4a", 0, 0, 0.25], ["Br", "4d", 0, 0.5, 0], ["F", "16l", 0.1551, 0.6551, 0.1226]], "relaxed_in": "r²SCAN", "starting_structure": "a measured one from the Crystallography Open Database"}, "values": {"electron_frohlich_coupling": 5.94, "electron_polaron_binding_meV": null, "electron_polaron_mass_m_e": null, "hole_frohlich_coupling": 32.1, "hole_polaron_binding_meV": null, "hole_polaron_mass_m_e": null, "mean_longitudinal_polar_phonon_meV": 40}, "ground_state": {"method": "r²SCAN", "program": "dft", "energy_above_hull_meV_per_atom": 0, "magnetic_order": "none"}, "notes_on_the_results": {"notes": ["ε∞ is 2.26 and ε₀ is 5.55, and 1/ε∞ − 1/ε₀, as a mean over directions, is 0.261. The longitudinal polar modes that screen most lie between 19 and 70 meV. One mean stands for them only roughly.", "Electrons, at the zone-boundary point k = (0, 0, 1): the conductivity mass is 1.4, and α uses ⟨√m⟩² = 1.4. Summed over the polar modes, α is 5.94, and with a mean phonon of 40 meV the length √(ħ/2mω) is 8.4 Å. The polaron is bound by 264 meV, and its mass is 8.9. The polaron's binding and mass count as no value, since so strongly coupled a carrier may well trap itself and hop, which a large polaron's model doesn't describe.", "Holes, at Γ: the conductivity mass is 38, and α uses ⟨√m⟩² = 39, over 2 bands. Summed over the polar modes, α is 32.12, and with a mean phonon of 39 meV the length √(ħ/2mω) is 1.6 Å. The polaron is bound by 4430 meV, and its mass is 2000000. With the band's anisotropy, the coupling is taken to add to the polaron's mass as α = 40.65 would in a round band. The bands' mixing, which is left out, would make the polaron heavier. By direction and band, the masses run from about 12 to 210 or more, so one mass stands for them only roughly. The polaron's binding and mass count as no value, since so strongly coupled a carrier may well trap itself and hop, which a large polaron's model doesn't describe.", "The remaining notes are on the crystal's structure and ground state.", "Learned potentials relaxed some other structures of this formula and put them higher, and DFT didn't calculate them, so one may still be lower."]}, "run_times": {"this_property": ["r²SCAN DFPT Γ-point phonons, permittivity and Born charges with their ground state (12 atoms, 75 k-points, further k-points of its own for the field's response): 19 s on 16 vCPUs (AMD EPYC).", "r²SCAN single point with band energies, 2 runs (12 atoms, 75 k-points, bands at 49 k-points): 13 s each on 4 vCPUs (AMD EPYC).", "Together these used 6.8 vCPU-minutes."]}}